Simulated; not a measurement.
{"formula": "Sc3PdN", "space_group": "Pm-3m", "property": "optical response and colour of a metal", "method": {"name": "r²SCAN", "program": "dft", "known_error": "In our tests on 21 metals, its reflectance near 633 nm missed the measured one by 4 percentage points in the median, but by 19 to 28 in copper, TiN and AuAl₂, and in an earlier test by 38 in VN."}, "notes": ["The spectrum is that of independent particles, without local fields or spin–orbit coupling. The free electrons' damping isn't calculated, but taken as 0.1 eV. The transitions between bands are smeared by 0.1 eV, and their lifetimes, which would smooth peaks and dips, are left out.", "A reflectance is a flat surface's at normal incidence, and the colour is that of its mirror reflection in daylight. They and ε are means over polarisations. The film is free-standing and has that mean ε, and the sunlight is AM1.5G. The sphere is far smaller than the wavelength, and a value for a range is a mean over photon energy. The dip is the lowest clear local minimum from 390 to 750 nm, and its place is only rough.", "These are the figures of the magnetic order that is given, and can change much with that order. The plasma energy and colour can be far off if the moments are false.", "The lowest plasmon is taken as the first energy at which ε₁ rises through zero with an ε₂ under 2, or under 5 if that zero is sharp. The strongest peak of energy loss can lie far higher. Over 8 eV ε₁ often grazes zero, so the plasmon can be many eV wide, and another zero could have counted. Its energy hasn't been tested against measurement."], "caution": "The crystal's structure or ground state is in some doubt; see the notes after the results.", "structure": {"cell": {"a": 4.373}, "sites": [["Sc", "3c", 0, 0.5, 0.5], ["Pd", "1a", 0, 0, 0], ["N", "1b", 0.5, 0.5, 0.5]], "relaxed_in": "r²SCAN", "starting_structure": "a calculated one from the Alexandria database"}, "values": {"unscreened_plasma_energy_of_free_electrons_eV": 3.3, "lowest_plasmon_eV": 12.1, "interband_onset_eV": null, "reflectance_percent": {"450 nm": 39, "550 nm": 40, "633 nm": 39, "650 nm": 37}, "permittivity_at_633_nm": {"ε1": 7.2, "ε2": 11}, "dip_in_reflectance": {"wavelength_nm": 740, "reflectance_percent": 29}, "interband_ε2": {"0.5 eV": 63, "0.75 eV": 23, "1 eV": 12, "1.25 eV": 10, "1.5 eV": 8.4, "2 eV": 12, "3 eV": 12, "5 eV": 6.4}, "colour_CIELAB": {"L*": 69, "a*": 0, "b*": 1, "C*": 1}, "sunlight_absorbed_by_an_opaque_piece_percent": 54, "daylight_through_a_10_nm_film_percent": 36, "absorption_of_a_small_sphere_in_water_um2_per_um3": {"400 to 700 nm": 15, "700 to 1350 nm": 11}, "mean_interband_ε2_from_800_to_2500_nm": 20}, "ground_state": {"method": "r²SCAN", "program": "dft", "energy_above_hull_meV_per_atom": 86, "magnetic_order": "ferromagnetic"}, "notes_on_the_results": {"notes": ["The mean ε₁ first rises through zero at 1.46 eV, but with an ε₂ of 9.3 that is too damped to count as a plasmon. The lowest zero that is sharp, or has little loss, is the plasmon at 12.10 eV.", "Up to 8 eV, the mean ε₂ of the transitions between bands has local peaks of 14 at 3.2 eV, 8.1 at 4.6 eV and 5.1 at 7.4 eV. It is already over 1 at 0.3 eV, the lowest energy that is looked at, so no onset is given. A clear window, in which it stays under 1 just above the plasmon, is looked for only where the plasmon lies under 5 eV.", "Between 0.5 and 5 eV, a small sphere of it in water absorbs with its most prominent peak at 3.92 eV, where its cross-section for each volume is 45 μm² per μm³ and ε is 0.62 + 6.6i. By 5 eV that cross-section has risen further, to 58. The sphere's plasmon needs ε₁ near −3.5 and a small ε₂.", "The remaining notes are on the crystal's structure and ground state.", "DFT often gives a metal weak moments that the real one lacks, so this one's may not be real."]}, "run_times": {"this_property": ["r²SCAN single point with independent-particle optics (5 atoms, 11×11×11 k-mesh, 76 bands, k·p interpolation between the k-points, spin-polarised): 67 s on 4 vCPUs (Intel Xeon)."]}}